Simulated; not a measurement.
{"formula": "CsN2H5S2O6", "space_group": "P2_12_12_1", "property": "effective masses", "method": {"name": "r²SCAN+rVV10 without spin–orbit coupling or phonons, as the bare bands' conductivity masses, averaged over each edge's carriers at 300 K", "program": "The DFT code and BoltzTraP2 26.3.1", "known_error": "We have no test on bands as narrow as its holes', whose masses depend strongly on the functional, and whose real carriers often hop as small polarons, while in our tests the electrons' masses of 12 semiconductors were 8% off HSE06's."}, "notes": ["The layers lie in the ab plane.", "A carrier's mass is the harmonic mean over directions.", "The distance to the next band is the least at one k-point, among the states within 0.1 eV of the edge.", "A density-of-states mass gives the effective density of states at 300 K, and can lie under the conductivity mass where a band isn't parabolic.", "Values are capped at 50 mₑ. A heavier mass is only rough, and the interpolation's noise can make it far too light.", "The remaining notes are on the crystal's structure and ground state.", "The gap in r²SCAN+rVV10 is typically 20 to 30% too narrow, by our tests."], "values": {"electron_mass_mₑ": 0.54, "electron_masses_by_direction_mₑ": {"along a": 0.48, "along b": 0.57, "along c": 0.59}, "electron_mass_within_layers_mₑ": 0.52, "electron_density_of_states_mass_mₑ": 0.55, "effective_density_of_conduction_states_at_300_K_per_cm3": 1e+19, "conduction_bottom_at": "Γ", "distance_to_the_next_conduction_band_eV": 0.01, "hole_mass_mₑ": 9.2, "hole_masses_by_direction_mₑ": {"along b": 4.2, "along a": 12, "along c": "over 50"}, "hole_mass_within_layers_mₑ": 6.2, "hole_density_of_states_mass_mₑ": 7.6, "effective_density_of_valence_states_at_300_K_per_cm3": 5.2e+20, "valence_top_at": "Γ", "distance_to_the_next_valence_band_eV": 0.0}, "structure": {"cell": {"a": 5.164, "b": 6.158, "c": 24.37}, "sites": [["Cs", "4a", 0.0908, 0.025, 0.3434], ["N", "4a", 0.0183, 0.9932, 0.5411], ["N", "4a", 0.0646, 0.4948, 0.7671], ["H", "4a", 0.041, 0.6378, 0.7465], ["H", "4a", 0.0664, 0.0586, 0.5796], ["H", "4a", 0.0799, 0.8332, 0.5382], ["H", "4a", 0.0956, 0.087, 0.5097], ["H", "4a", 0.2505, 0.4849, 0.7813], ["S", "4a", 0.1444, 0.9819, 0.6817], ["S", "4a", 0.178, 0.4962, 0.4661], ["O", "4a", 0.0973, 0.1612, 0.6428], ["O", "4a", 0.1045, 0.9961, 0.2088], ["O", "4a", 0.0972, 0.7705, 0.657], ["O", "4a", 0.0865, 0.6497, 0.4262], ["O", "4a", 0.1241, 0.27, 0.4538], ["O", "4a", 0.1365, 0.5538, 0.5231]], "relaxed_in": "r²SCAN+rVV10", "starting_structure": "a measured one from the Crystallography Open Database"}, "ground_state": {"method": "r²SCAN+rVV10", "program": "dft", "energy_above_hull_meV_per_atom": 58, "magnetic_order": "none"}, "notes_on_the_results": {"notes": ["Holes, whose edge lies at Γ: 4.18 mₑ along b, 11.6 along a and 4200 along c, with a harmonic mean of 9.21. Within the layers the mass runs from 4.18 mₑ along b to 11.6 along a, with a harmonic mean of 6.15. Their density-of-states mass, with all bands and valleys, is 7.58 mₑ. Two bands meet at the edge, to within 5 meV."]}, "run_times": {"this_property": ["r²SCAN+rVV10 single point with band energies, 6 runs (64 atoms, 18 k-points): from 35 s (bands at 25 k-points) to 7.5 min (bands at 320 k-points) on 16 vCPUs (AMD EPYC), summing to 17 min.", "BoltzTraP2, band interpolation and Boltzmann transport (64 atoms, 10 bands, 238 irreducible k-points): 6 s on 4 vCPUs (AMD EPYC).", "Together these used 4.5 vCPU-hours."]}}